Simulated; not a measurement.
{"formula": "SrBi2PtO6", "space_group": "R3", "property": "effective masses", "method": {"name": "r²SCAN without spin–orbit coupling or phonons, as the bare bands' conductivity masses, averaged over each edge's carriers at 300 K", "program": "The DFT code and BoltzTraP2 26.3.1"}, "notes": ["A carrier's mass is the harmonic mean over directions.", "The distance to the next band is the least at one k-point, among the states within 0.1 eV of the edge.", "Spin–orbit coupling on its heavy atoms can change the masses markedly.", "Coordinates of k are in the reciprocal axes of the conventional cell.", "The remaining notes are on the crystal's structure and ground state.", "In our tests on compounds of Rh, Ir, Pd, Pt or Au with oxygen or a halogen, the gap in r²SCAN was typically 30 to 50% narrower than HSE06's, which may itself be too wide.", "With spin–orbit coupling a gap in r²SCAN is usually too narrow, so it needn't be nearer the real one than the gap without."], "caution": "Some of these results are doubtful; see the notes after them.", "values": {"electron_mass_mₑ": 0.96, "electron_masses_by_direction_mₑ": {"in the ab plane": 0.9, "along c": 1.1}, "electron_density_of_states_mass_mₑ": 2.0, "effective_density_of_conduction_states_at_300_K_per_cm3": 7.1e+19, "conduction_bottom_at": "zone-boundary point k = (0, 0.5, 1)", "distance_to_the_next_conduction_band_eV": 0.75, "hole_mass_mₑ": 3.2, "hole_masses_by_direction_mₑ": {"in the ab plane": 3.1, "along c": 3.5}, "hole_density_of_states_mass_mₑ": 5.9, "effective_density_of_valence_states_at_300_K_per_cm3": 3.6e+20, "valence_top_at": "zone-boundary point k = (0, 0, 1.5)", "distance_to_the_next_valence_band_eV": 0.42}, "structure": {"cell": {"a": 5.921, "c": 14.922}, "sites": [["Sr", "3a", 0, 0, 0], ["Bi", "3a", 0, 0, 0.2189], ["Bi", "3a", 0, 0, 0.7287], ["Pt", "3a", 0, 0, 0.5209], ["O", "9b", 0.0181, 0.7531, 0.6064], ["O", "9b", 0.0601, 0.3332, 0.1185]], "relaxed_in": "r²SCAN", "starting_structure": "a calculated one from the Alexandria database"}, "ground_state": {"method": "r²SCAN", "program": "dft", "energy_above_hull_meV_per_atom": 116, "magnetic_order": "none"}, "notes_on_the_results": {"on_the_method": {"known_error": "We have no test on bands as narrow as its holes', whose masses depend strongly on the functional, and whose real carriers often hop as small polarons."}}, "run_times": {"this_property": ["r²SCAN single point with band energies (10 atoms, 4×4×4 k-mesh, bands at 60 k-points): 15 s on 4 vCPUs (AMD EPYC).", "r²SCAN single point with band energies, 4 runs (10 atoms, 4×4×4 k-mesh): from 11 s (bands at 266 k-points) to 20 s (bands at 320 k-points) on 16 vCPUs (AMD EPYC), summing to 60 s.", "BoltzTraP2, band interpolation and Boltzmann transport (10 atoms, 3 bands, 575 irreducible k-points): 6 s on 4 vCPUs (Intel Xeon).", "Together these used 17 vCPU-minutes."]}}